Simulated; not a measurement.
{"formula": "C17H17NO2S", "space_group": "P2_1", "property": "refractive index and optical absorption", "method": {"name": "r²SCAN+rVV10 by independent particles, moved to HSE06's gap, without excitons, local fields, phonons or spin–orbit coupling", "program": "dft", "known_error": "In our tests on three crystals of molecules or rare-gas atoms the refractive index was 6 to 9% too high, partly because their relaxed cells are denser than the measured ones."}, "notes": ["Local fields, which are strong in a molecule or a molecular ion, would lower the index most along its bonds, and can halve the birefringence, though they hardly changed a carbonate's.", "The onsets rest on HSE06's gap, which is too narrow in such crystals, and leave out excitons, which lower a real edge and so take back much of that error, or reverse it. In our two tests, that gap lay 0.3 and 0.4 eV above the measured edge of absorption.", "Coordinates of k are in the reciprocal axes of the conventional cell.", "The remaining notes are on the crystal's structure and ground state.", "In a crystal of molecules, the gap in r²SCAN+rVV10 was typically 35 to 45% narrower than by G₀W₀ in our tests."], "structure": {"cell": {"a": 5.286, "b": 8.626, "c": 14.826, "beta": 94.52}, "sites": [["C", "2a", -0.0111, 0, 0.269], ["C", "2a", 0.0845, 0.6981, 0.4333], ["C", "2a", 0.0808, 0.0867, 0.3432], ["C", "2a", 0.0907, 0.5983, 0.0456], ["C", "2a", 0.099, 0.0147, 0.1873], ["C", "2a", 0.1828, 0.5389, 0.1288], ["C", "2a", 0.2246, 0.7127, 0.0033], ["C", "2a", 0.2576, 0.6897, 0.3566], ["C", "2a", 0.2785, 0.1916, 0.3365], ["C", "2a", 0.297, 0.1186, 0.1798], ["C", "2a", 0.3328, 0.5233, 0.3337], ["C", "2a", 0.3883, 0.2088, 0.2537], ["C", "2a", 0.4108, 0.5934, 0.1715], ["C", "2a", 0.4279, 0.4284, 0.4161], ["C", "2a", 0.458, 0.2094, 0.8708], ["C", "2a", 0.4508, 0.7686, 0.0455], ["C", "2a", 0.4801, 0.0259, 0.7402], ["H", "2a", 0.0023, 0.8136, 0.4374], ["H", "2a", -0.0027, 0.076, 0.4071], ["H", "2a", 0.0315, 0.9455, 0.1293], ["H", "2a", 0.0871, 0.0548, 0.9861], ["H", "2a", 0.0725, 0.1159, 0.5765], ["H", "2a", 0.0775, 0.448, 0.16], ["H", "2a", 0.1706, 0.4228, 0.7241], ["H", "2a", 0.1912, 0.6732, 0.4974], ["H", "2a", 0.1548, 0.7569, 0.9376], ["H", "2a", 0.1534, 0.7331, 0.2946], ["H", "2a", 0.159, 0.4659, 0.3057], ["H", "2a", 0.2807, 0.2521, 0.8382], ["H", "2a", 0.314, 0.0936, 0.7157], ["H", "2a", 0.3848, 0.1311, 0.1165], ["H", "2a", 0.4008, 0.2135, 0.4724], ["H", "2a", 0.4433, 0.3579, 0.9869], ["H", "2a", 0.4453, 0.8646, 0.4149], ["O", "2a", 0.4623, 0.9874, 0.5153], ["O", "2a", 0.4809, 0.7797, 0.3741], ["N", "2a", 0.3674, 0.2758, 0.414], ["S", "2a", 0.347, 0.8308, 0.7559]], "relaxed_in": "r²SCAN+rVV10", "starting_structure": "a measured one from the Crystallography Open Database"}, "values": {"refractive_index_at_long_wavelengths": 1.82, "electronic_permittivity": 3.3, "refractive_index_at_589_nm": 1.87, "refractive_index_at_589_nm_by_polarisation": {"at 19° from a": 1.81, "along b": 1.88, "at 24° from c": 1.91}, "birefringence_at_long_wavelengths": 0.09, "birefringence_at_589_nm": 0.101, "abbe_number": 23, "onset_of_direct_absorption_at_1_per_μm_eV": 4.27, "onset_above_band_gap_eV": 0.03, "onset_of_direct_absorption_at_10_per_μm_eV": 4.3, "direct_absorption_at_589_nm_per_μm": 0, "efficiency_of_an_ideal_solar_cell_0.5_μm_thick_by_direct_absorption_percent": 0.0}, "ground_state": {"method": "r²SCAN+rVV10", "program": "dft", "energy_above_hull_meV_per_atom": 163, "magnetic_order": "none"}, "notes_on_the_results": {"notes": ["Every transition is moved up by 0.83 eV, which makes the least direct gap 4.27 eV, as in HSE06. The band gap in HSE06 is 4.24 eV, and without phonons nothing is absorbed between the two.", "The transition across r²SCAN+rVV10's least direct gap, at a point near k = (0.5, 0.33, 0), is weak: its Kane energy 2|p|²/m is 0.49 eV, as a mean over polarisations. That is summed over the 2 transitions within about 0.03 eV of the lowest. The first transition at that point whose mean Kane energy is 1 eV or more lies 0.74 eV higher. But absorption is strong just above that gap, so the transition across the least direct gap doesn't describe the edge.", "The polarisations' onsets lie close together: their spread, from where one reaches 1 per μm to where all do, is 0.06 eV.", "Up to 11 eV, the mean ε₂, smoothed by 0.1 eV, has peaks of 1.1 at 4.4 eV, 4.0 at 6.0 eV, 1.6 at 7.0 eV and 1.3 at 8.0 eV."]}, "run_times": {"this_property": ["HSE06 single point with band energies (76 atoms, 18 k-points, bands at 7 k-points): 45 s on 32 vCPUs (AMD EPYC).", "r²SCAN+rVV10 single point with independent-particle optics (76 atoms, 24 k-points, 280 bands, k·p interpolation between the k-points): 62 s on 16 vCPUs (AMD EPYC).", "r²SCAN+rVV10 single point with independent-particle optics (76 atoms, 24 k-points, 1 k-point for the optics, 103 empty bands): 71 s on 16 vCPUs (Intel Xeon).", "Together these used 59 vCPU-minutes."]}}